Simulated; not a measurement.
{"formula": "SrIrVO6", "space_group": "C2", "property": "band gap", "method": {"name": "HSE06, without phonons or spin–orbit coupling", "program": "The DFT code (and the DFT code for the ground state's spin–orbit coupling)", "known_error": "In our one test on a magnet of a 4d or 5d metal HSE06's gap was about 2 eV wider than the measured one, and in 44 magnetic insulators of 3d metals it missed by 0.7 eV on average."}, "notes": ["Whether the gap is direct is judged in the zone of the magnetic cell, which is twice as large as the crystal's primitive cell and folds its bands.", "Spin–orbit coupling, which is left out, may change this gap.", "An atomic sphere holds only a third to three quarters of a 4d or 5d ion's spin.", "The remaining notes are on the crystal's structure and ground state.", "The magnetic orders were compared without spin–orbit coupling, which is strong on Ir, and can change which is lowest.", "r²SCAN can choose the wrong magnetic order, or give one to a crystal that really has none."], "caution": "The crystal's structure or ground state is in some doubt; see the notes after the results.", "values": {"band_gap_eV": 1.88, "gap_type": "direct", "least_direct_gap_eV": 1.88, "band_gap_with_spin_orbit_eV": null, "sizes_of_the_largest_moments_within_atomic_spheres_μB": {"Ir": 0.79, "O": 0.32}}, "structure": {"cell": {"a": 11.584, "b": 8.758, "c": 5.18, "beta": 114.58}, "sites": [["Sr", "2a", 0, 0, 0], ["Sr", "2b", 0, 0.4171, 0.5], ["Ir", "4c", 0.2466, 0.7893, 0.7307], ["V", "4c", 0.2274, 0.6322, 0.2111], ["O", "4c", 0.1475, 0.7795, 0.2961], ["O", "4c", 0.1479, 0.2468, 0.8754], ["O", "4c", 0.1501, 0.1616, 0.3927], ["O", "4c", 0.1503, 0.6294, 0.8235], ["O", "4c", 0.1521, 0.471, 0.2846], ["O", "4c", 0.1519, 0.9497, 0.7791]], "relaxed_in": "r²SCAN", "starting_structure": "a calculated one from the Alexandria database"}, "ground_state": {"method": "r²SCAN", "program": "The DFT code, and the DFT code for spin–orbit coupling, in r²SCAN's locally collinear form", "energy_above_hull_meV_per_atom": 115, "band_gap_eV": 0.7, "band_gap_with_spin_orbit_eV": 0.68, "magnetic_order": "antiferromagnetic"}, "notes_on_the_results": {"notes": ["HSE06 with spin–orbit coupling isn't set up here for magnets. The change that the coupling makes in r²SCAN would leave a gap of 1.86 eV, but what it does to this partly filled shell there needn't hold in HSE06.", "The remaining notes are on the crystal's structure and ground state.", "The crystal's relaxation began in space group P312 with 9 atoms in the primitive cell, and didn't keep that symmetry.", "The pattern of the opposed spins is in doubt, since the order that was lowest in rougher runs seems to lack a change of structure by which the ground state gained.", "Against the structure on which the magnetic orders were first compared, the lowest one's relaxation strains the crystal by up to 2.0% and shifts atoms by up to 0.38 Å.", "The two runs' gaps are 0.69 eV with the coupling and 0.72 eV without it, and the gap that is given adds that change to the ground state's own. With the coupling, single spins ended up to 29° from their starting order and axis, so its changes include that.", "With spin–orbit coupling, Ir's spin density can point many ways within each atom, and r²SCAN has no unique form for that. The run with it takes the locally collinear form, which follows the spin's direction at each point. The gap and Ir's spin can depend strongly on that choice, and on the code. The projected form, which is the DFT code's default and takes only the spin along one axis, tends to give narrower gaps, and the multicollinear form wider ones. None is known to be the most accurate."]}, "run_times": {"this_property": ["HSE06 single point with band energies (36 atoms, 16 k-points, bands at 8 k-points, spin-polarised): 2.6 min on 16 vCPUs (AMD EPYC)."]}}